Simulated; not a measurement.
{"formula": "Hg2CdTe3", "space_group": "Cc", "property": "orbital make-up of the electronic states", "method": {"name": "r²SCAN+rVV10, with Löwdin's projections of the states", "program": "our DFT code", "known_error": "In our tests on 61 crystals, our DFT code and VASP agreed within 0.05 eV on a centre and 1 point on a share nine times in ten, but another choice of orbitals often changes a share by 10 to 60% of itself, and typically moves a centre by 0.1 eV, or by 0.3 for an early metal's d and 0.7 for a metal's p."}, "notes": ["Our DFT code projects the states on free atoms' orbitals, made orthogonal by Löwdin's method, and our own script averages over energy, so counts and shares are approximate.", "A shell's centre is the mean energy of the middle 80% of its filled states, over all its element's atoms, and its marks are the means around their 10% and 90% points. Its count includes its share of the bonds, so a formally empty shell has one too.", "In our tests against measurement (in arXiv:1505.05245 and arXiv:2007.11150), r²SCAN put the d states of Zn and Cd 1.6 to 3.2 eV too high.", "Energies are from the valence-band top, and states are counted down to −17 eV. A shell may have gaps between its marks, so its centre is a mean and needn't be a level. Weight in a distant band can pull a mark far out, and the centre too.", "The shares of the highest filled and the lowest empty state are means over any states that are degenerate with them. Those within 0.3 eV can differ, since a flatter band nearby can outweigh that state.", "These states are calculated without spin–orbit coupling, which would split Hg 5d and Te 5p, and could mix or swap the make-up of the band edges."], "caution": "Some of these results are doubtful; see the notes after them.", "values": {"filled_shells": {"Hg 5d": {"electrons_per_atom": 10.0, "centre_eV": -6.92, "lower_mark_eV": -7.2, "upper_mark_eV": -6.2}, "Cd 4d": {"electrons_per_atom": 10.0, "centre_eV": -8.59, "lower_mark_eV": -8.7, "upper_mark_eV": -8.5}, "Te 5s": {"electrons_per_atom": 1.9, "centre_eV": -11.19, "lower_mark_eV": -11.6, "upper_mark_eV": -7.1}, "Te 5p": {"electrons_per_atom": 4.9, "centre_eV": -2.31, "lower_mark_eV": -5.6, "upper_mark_eV": -0.8}}, "shares_within_0.3_eV_of_the_valence_band_top_percent": {"Te 5p": 89, "Hg 5d": 6, "Cd 4d": 1, "the rest": 3}, "shares_within_0.3_eV_of_the_conduction_band_bottom_percent": {"Te 5s": 23, "Te 5p": 16, "Hg 5d": 1, "the rest": 60}, "shares_of_the_highest_filled_state_percent": {"Te 5p": 90, "Hg 5d": 7, "Cd 4d": 1, "the rest": 2}, "shares_of_the_lowest_empty_state_percent": {"Te 5s": 28, "Te 5p": 3, "the rest": 69}}, "structure": {"cell": {"a": 7.987, "b": 13.836, "c": 7.992, "beta": 109.48}, "sites": [["Hg", "4a", 0, 0.0832, 0], ["Hg", "4a", 0.0005, 0.25, 0.5005], ["Cd", "4a", -0.0003, 0.4166, 0.9997], ["Te", "4a", 0.3745, 0.4165, 0.1249], ["Te", "4a", 0.3755, 0.0829, 0.1256], ["Te", "4a", 0.3757, 0.2498, 0.6253]], "relaxed_in": "r²SCAN+rVV10", "starting_structure": "a calculated one from the Alexandria database"}, "ground_state": {"method": "r²SCAN+rVV10", "program": "our DFT code", "energy_above_hull_meV_per_atom": 4, "magnetic_order": "none"}, "notes_on_the_results": {"notes": ["At the conduction-band bottom the band is so light that few k-points lie near it, so the shares within 0.3 eV of it may be off by 10 points.", "The rest of the states lies in shells that aren't named, such as most elements' outer s, or in no orbital, as between the atoms. At the conduction-band bottom it is so large that the named shells are a poor description. Most metals' empty p shells aren't projected on, so their neighbours' counts and shares take in part of that weight.", "The remaining notes are on the crystal's structure and ground state.", "In r²SCAN+rVV10, a gap as narrow as this crystal's is often half the real one, or less."]}, "run_times": {"this_property": ["Our DFT code, r²SCAN+rVV10 single point with density of states (12 atoms, 180 k-points, 648-point k-mesh for the density of states): 98 s on 16 vCPUs (AMD EPYC)."]}}